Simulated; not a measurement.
{"material": "amorphous Si₈₆N₁₄ at 2.344 g/cm³", "nominal_atomic_percent": {"N": 14.0, "Si": 86.0}, "how_its_cells_were_made": "Learned potentials (NEPs) cooled 6 melts of about 100 atoms (starting temperature 2700 to 3000 K) at 4.9 to 79 K/ps, at the stated density. Of several coolings of each, the amorphous one of lowest energy was annealed by the learned potential PET-MAD. The amorphous ones were 6 from NEP89. VASP, in r²SCAN+rVV10 without spin, then relaxed each glass's atoms at 0 K. Springs hindered gas molecules from forming while it was hot. The density is an input. So fast a quench leaves far more dangling bonds than a real film has, and the composition may really crystallise or unmix.", "cell": "Number 1 of 6. One cell's values scatter about the glass's.", "atoms_in_the_cell": {"N": 14, "Si": 86}, "structure": {"method": "A learned potential's quench, last relaxed in r²SCAN+rVV10 by our DFT code.", "cubic_cell_side_angstrom": 12.276, "positions_angstrom": {"N": [[9.38, 6.75, 4.91], [10.33, 4.22, 3.89], [2.1, 10.29, 11.99], [10.91, 3.33, 11.81], [10.64, 1.98, 2.21], [0.45, 2.57, 3.9], [6.16, 11.65, 9.92], [4.02, 1.5, 9.71], [7.48, 2.07, 4.87], [7.55, 4.79, 4.29], [10.31, 1.69, 5.19], [0.89, 2.78, 1.08], [3.53, 11.07, 9.6], [9.19, 4.01, 6.33]], "Si": [[7.1, 5.91, 2.98], [0.05, 1.02, 7.97], [3.86, 9.32, 9.69], [5.75, 8.87, 11.13], [7.09, 0.22, 11.13], [2.46, 8.98, 2.9], [11.46, 3.0, 8.86], [11.51, 6.44, 7.64], [8.36, 5.13, 9.18], [1.83, 3.1, 11.89], [10.97, 2.59, 3.86], [12.23, 4.08, 10.86], [10.44, 7.7, 5.97], [3.95, 7.74, 1.65], [6.65, 3.57, 9.39], [5.97, 11.69, 1.87], [3.03, 4.83, 8.78], [2.43, 6.94, 12.12], [8.24, 0.92, 7.82], [2.06, 11.52, 6.03], [5.54, 4.58, 11.29], [10.7, 0.04, 11.46], [11.07, 0.32, 6.02], [8.34, 11.37, 2.55], [10.43, 7.37, 11.32], [6.73, 6.65, 8.47], [10.84, 8.12, 9.17], [1.24, 10.1, 1.24], [3.47, 10.42, 4.53], [9.46, 9.09, 7.58], [11.78, 6.85, 2.07], [4.73, 12.25, 9.18], [2.39, 11.63, 10.89], [3.39, 2.01, 3.4], [6.45, 6.71, 10.83], [6.39, 3.36, 0.91], [3.45, 1.38, 11.4], [4.8, 5.94, 2.98], [1.32, 9.59, 7.19], [2.02, 8.86, 10.91], [9.63, 9.14, 0.32], [3.21, 8.24, 7.64], [0.17, 11.26, 4.66], [6.47, 0.6, 5.11], [7.08, 10.17, 9.74], [0.21, 11.84, 9.92], [10.09, 4.51, 7.76], [4.68, 0.03, 3.72], [8.59, 5.95, 11.37], [8.1, 9.06, 2.05], [4.47, 8.62, 5.64], [6.51, 3.48, 4.67], [10.48, 0.27, 1.69], [0.13, 6.24, 12.13], [3.23, 4.95, 11.17], [8.11, 7.68, 4.03], [11.42, 3.16, 1.15], [5.61, 1.17, 0.34], [4.96, 3.62, 2.81], [1.98, 5.55, 5.26], [2.05, 1.5, 6.84], [8.87, 2.3, 5.98], [5.92, 0.87, 7.3], [12.27, 8.94, 5.24], [1.63, 6.23, 7.5], [9.31, 11.32, 6.81], [8.12, 1.88, 9.95], [11.45, 9.16, 1.77], [8.31, 4.86, 1.18], [0.35, 11.89, 2.41], [1.26, 1.81, 2.49], [5.78, 9.33, 1.17], [9.16, 5.0, 4.9], [3.55, 2.53, 8.34], [7.21, 8.83, 7.8], [4.9, 5.59, 7.39], [7.9, 11.1, 4.9], [5.58, 3.25, 7.25], [0.37, 9.55, 9.33], [6.8, 9.05, 5.5], [1.79, 3.02, 4.95], [10.47, 4.92, 2.28], [1.03, 7.31, 3.86], [4.19, 6.34, 5.19], [10.26, 2.18, 10.68], [8.87, 10.88, 11.19]]}}, "density": {"method": "It's an input.", "g_per_cm3": 2.34}, "pressure": {"method": "The static pressure at that density, in r²SCAN+rVV10 by our DFT code.", "known_error": "It was within 1.5 GPa of VASP's in 19 films. It depends on the quench, and isn't a prediction of a deposited film's stress.", "gpa": -1.1}, "thermal_conductivity": {"method": "Calculated by the harmonic theory of Allen and Feldman, in r²SCAN+rVV10 without spin, by our plane-wave PAW DFT code. That relaxed the cell's atoms again at its volume, to 0.003 eV/Å, and found its force constants by perturbation theory, at 500 eV and the k-point (¼, ¼, ¼). They were interpolated to 4×4×4 wavevectors. The long-ranged forces of the Born charges are left out in this cell, where the filled and empty levels at that k-point, which may be a defect's, lie within 0.5 eV, and the levels there are smeared by 0.05 eV. A mode's diffusivity sums its couplings to the others by the heat flux, and we gave that sum's delta function a Gaussian's standard deviation of 1.2 meV, which is four spacings of the lower half of the modes. The modes have Bose–Einstein statistics, and the structure is frozen at every temperature. Anharmonicity, the long free paths of sound waves, any electrons' heat and a film's interfaces are left out.", "known_error": "It failed its check, and can read far too low. For 17 films of silicon nitride, silicon and carbon at room temperature, it gave a median 0.7 of the measured value, and 0.4 to 1.0 for eight in ten. It told them apart no better than one constant does. Hydrogenated silicon came out at a third of the measured value, and a bulk diamond-like carbon at under a tenth. Three carbon films read 0.8 to 1.5 at room temperature, and 0.4 to 0.9 at 100 K.", "cautions": ["Some of these results are doubtful; see the notes after them."], "at_300_k_w_per_m_k": 0.795, "along_x_y_and_z_at_300_k_w_per_m_k": [0.753, 0.852, 0.781], "by_temperature_w_per_m_k": {"100 K": 0.46, "150 K": 0.616, "200 K": 0.707, "250 K": 0.761, "300 K": 0.795, "400 K": 0.833, "500 K": 0.852, "600 K": 0.863}, "notes_on_the_results": {"cautions": ["In this cell, halving or doubling the Gaussian changes the value at 300 K by 11%.", "In this cell, halving or doubling the Gaussian changes the value at 100 K by 18%."]}}, "run_times": ["r²SCAN+rVV10 relaxation, perturbation theory and Allen–Feldman sums in our DFT code (100 atoms): 607 s on 16 vCPUs (AMD EPYC)."]}